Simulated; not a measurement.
{"material": "amorphous Al₆₅Si₁₉B₁₆ oxynitride with 38% N", "nominal_atomic_percent": {"Al": 27.77, "B": 6.84, "N": 21.76, "O": 35.51, "Si": 8.12}, "how_its_cells_were_made": "The learned potential PET-MAD-S 1.6 cooled 6 melts of about 101 atoms (starting temperature 3300 to 4300 K) at 92 to 120 K/ps, with its pressure corrected to DFT's, to 45% of their starting temperature, and then to 300 K in a few ps. VASP, in r²SCAN+rVV10 without spin, then relaxed each glass's atoms and volume at 0 K. Springs kept the hot anions from pairing. So fast a quench leaves more disorder than a real glass has, and the composition may really crystallise or unmix.", "cell": "Number 1 of 6. One cell's values scatter about the glass's.", "atoms_in_the_cell": {"Al": 29, "B": 7, "N": 22, "O": 37, "Si": 8}, "structure": {"method": "A learned potential's quench, last relaxed in r²SCAN+rVV10 by our DFT code.", "cubic_cell_side_angstrom": 10.32, "positions_angstrom": {"Al": [[6.3, 3.2, 4.82], [8.24, 3.83, 1.37], [9.15, 3.65, 4.61], [4.95, 3.29, 7.6], [5.21, 0.9, 5.18], [1.06, 1.29, 4.93], [6.05, 8.36, 10.05], [1.69, 1.55, 2.34], [2.13, 9.09, 1.4], [8.69, 1.52, 6.4], [6.83, 9.0, 2.64], [9.33, 6.09, 6.83], [5.49, 8.62, 5.86], [6.19, 0.23, 8.35], [2.09, 5.95, 6.16], [1.47, 5.98, 8.55], [3.04, 2.88, 5.61], [1.98, 4.09, 3.52], [5.5, 5.6, 0.27], [3.87, 3.37, 1.49], [1.51, 0.88, 7.87], [0.81, 3.15, 0.26], [2.55, 7.1, 3.69], [7.57, 6.25, 4.3], [0.16, 8.23, 10.15], [2.77, 9.1, 6.18], [7.42, 1.6, 2.49], [10.31, 5.57, 2.27], [3.49, 8.61, 8.88]], "B": [[9.27, 0.43, 8.57], [7.92, 5.06, 9.22], [0.76, 8.6, 4.94], [2.25, 3.38, 8.69], [4.11, 9.36, 3.36], [10.31, 0.2, 0.52], [5.11, 2.7, 10.15]], "N": [[4.19, 9.64, 4.77], [4.85, 2.62, 5.86], [7.97, 1.05, 8.35], [7.64, 2.25, 0.74], [5.06, 9.66, 2.33], [9.87, 8.56, 4.13], [7.17, 8.03, 1.11], [8.16, 10.27, 2.66], [5.03, 6.98, 9.43], [8.13, 6.07, 8.29], [1.75, 7.58, 5.28], [7.47, 5.3, 0.31], [2.32, 2.26, 3.94], [9.81, 9.99, 9.64], [8.71, 7.84, 6.54], [4.88, 9.81, 9.77], [7.0, 8.11, 4.39], [4.82, 1.89, 1.0], [5.75, 2.19, 8.9], [4.65, 4.05, 10.32], [0.33, 9.38, 1.45], [3.05, 6.31, 7.68]], "O": [[7.73, 2.93, 5.77], [5.35, 6.1, 1.96], [9.95, 4.23, 1.04], [2.08, 3.19, 1.53], [7.04, 8.8, 8.6], [4.17, 8.5, 7.12], [0.62, 5.42, 7.01], [3.91, 4.24, 3.02], [6.13, 1.69, 3.81], [9.77, 6.89, 0.97], [2.3, 9.68, 7.93], [0.34, 1.5, 0.9], [0.41, 0.72, 3.33], [8.41, 5.98, 2.69], [6.19, 4.97, 4.23], [2.81, 0.38, 1.36], [10.1, 0.83, 7.54], [1.24, 9.82, 5.42], [8.18, 3.73, 8.86], [0.33, 7.19, 8.81], [6.06, 7.15, 6.84], [1.72, 5.96, 2.65], [0.18, 4.33, 3.6], [2.28, 8.26, 10.23], [5.46, 4.91, 7.59], [2.91, 8.63, 2.91], [1.59, 4.4, 9.4], [4.13, 6.6, 4.25], [8.35, 0.04, 5.55], [2.11, 1.6, 6.41], [3.17, 3.45, 7.75], [10.02, 2.3, 5.41], [8.71, 5.34, 5.29], [8.11, 3.23, 3.1], [2.5, 4.56, 5.2], [1.67, 2.18, 9.12], [5.91, 10.31, 6.59]], "Si": [[4.49, 0.26, 0.98], [4.75, 6.33, 7.86], [7.5, 7.51, 7.68], [8.13, 6.69, 1.17], [7.46, 2.33, 9.39], [9.73, 9.8, 2.88], [8.46, 8.81, 5.18], [4.88, 5.51, 3.35]]}}, "density": {"method": "The volume that VASP's r²SCAN+rVV10 gave after the learned potential's quench.", "known_error": "It was 4% from the measured density (root mean square) in 45 oxide glasses and dense films.", "g_per_cm3": 3.0}, "thermal_conductivity": {"method": "Calculated by the harmonic theory of Allen and Feldman, in r²SCAN+rVV10 without spin, by our plane-wave PAW DFT code. That relaxed the cell's atoms again at its volume, to 0.003 eV/Å, and found its force constants by perturbation theory, at 500 eV and Γ. They were interpolated to 4×4×4 wavevectors, with the long-ranged forces of the Born charges. A mode's diffusivity sums its couplings to the others by the heat flux, and we gave that sum's delta function a Gaussian's standard deviation of 1.6 meV, which is four spacings of the lower half of the modes. The modes have Bose–Einstein statistics, and the structure is frozen at every temperature. Anharmonicity, the long free paths of sound waves, any electrons' heat and a film's interfaces are left out.", "known_error": "It usually reads low, and it failed its check on films. For about 55 bulk oxide glasses at room temperature, it gave a median 0.8 of the measured value, and 0.65 to 1.1 for eight in ten. About a quarter of those were measured as diffusivities, which we multiplied by our own heat capacities. For 19 oxide and nitride films the median was 0.8 too, but that range was 0.5 to 1.6, and it predicted the changes between one laboratory's films no better than assuming none. In–Zn and In–Ga–Zn oxides read 0.45 to 0.75, and no oxide of Hf or Zr could be checked. Other temperatures are nearly unchecked, and the cold values can be much lower still, as Si₃N₄'s was at 100 K.", "at_300_k_w_per_m_k": 1.35, "along_x_y_and_z_at_300_k_w_per_m_k": [1.27, 1.42, 1.36], "by_temperature_w_per_m_k": {"100 K": 0.514, "150 K": 0.817, "200 K": 1.05, "250 K": 1.22, "300 K": 1.35, "400 K": 1.51, "500 K": 1.61, "600 K": 1.67}}, "dielectric_response": {"method": "Perturbation theory in r²SCAN+rVV10 by our DFT code, on a shifted 2×2×2 mesh, with the ions' part from the harmonic modes at Γ. One soft mode can dominate that part in a cell.", "known_error": "These weren't themselves checked against measurements. In 356 oxide cells both constants were a median 2% above those of a method in VASP, whose static constant erred by about 25% against measured oxides. That one was 1.6 to 1.8 times too high for five of nine films with much La or Zr, and only 0.4 to 0.6 of the four highest measured constants, those of Nb₂O₅, SrTa₂O₆, LaLuO₃ and a bismuth borate.", "electronic_dielectric_constant": 3.24, "static_dielectric_constant": 8.23, "mean_born_charges_e": {"Al": 2.79, "B": 2.04, "N": -2.23, "O": -1.92, "Si": 3.12}}, "run_times": ["r²SCAN+rVV10 relaxation, perturbation theory with a field and Allen–Feldman sums in our DFT code (103 atoms): 368 s on 16 vCPUs (AMD EPYC)."]}